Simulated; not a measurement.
{"formula": "C12H10CoN6O6", "space_group": "P2_1/c", "property": "orbital make-up of the electronic states", "method": {"name": "r²SCAN+rVV10, with Löwdin's projections of the states", "program": "our DFT code", "known_error": "In our tests on 61 crystals, our DFT code and VASP agreed within 0.05 eV on a centre and 1 point on a share nine times in ten, but another choice of orbitals often changes a share by 10 to 60% of itself, and typically moves a centre by 0.1 eV, or by 0.3 for an early metal's d and 0.7 for a metal's p."}, "notes": ["Our DFT code projects the states on free atoms' orbitals, made orthogonal by Löwdin's method, and our own script averages over energy, so counts and shares are approximate.", "A shell's centre is the mean energy of the middle 80% of its filled states, over all its element's atoms, and its marks are the means around their 10% and 90% points. Its count includes its share of the bonds, so a formally empty shell has one too.", "Energies are from the valence-band top, and states are counted down to −12 eV. A shell may have gaps between its marks, so its centre is a mean and needn't be a level. Weight in a distant band can pull a mark far out, and the centre too.", "The shares of the highest filled and the lowest empty state are means over any states that are degenerate with them. Those within 0.3 eV can differ, since a flatter band nearby can outweigh that state.", "The rest of the states lies in shells that aren't named, such as most elements' outer s, or in no orbital, as between the atoms. Most metals' empty p shells aren't projected on, so their neighbours' counts and shares take in part of that weight.", "The remaining notes are on the crystal's structure and ground state.", "Without a U, the gap in r²SCAN+rVV10 of a compound with moments on an open d shell can be several times too narrow.", "r²SCAN+rVV10 can choose the wrong magnetic order, or give one to a crystal that really has none."], "caution": "Some of these results are doubtful; see the notes after them.", "values": {"filled_shells": {"Co 3d": {"electrons_per_atom": 7.2, "centre_eV": -1.76, "lower_mark_eV": -5.1, "upper_mark_eV": 0.0}, "C 2p": {"electrons_per_atom": 2.3, "centre_eV": -6.45, "lower_mark_eV": -10.4, "upper_mark_eV": -2.5}, "O 2p": {"electrons_per_atom": 4.8, "centre_eV": -4.96, "lower_mark_eV": -9.1, "upper_mark_eV": -2.2}, "N 2p": {"electrons_per_atom": 3.1, "centre_eV": -5.49, "lower_mark_eV": -10.2, "upper_mark_eV": -2.7}, "H 1s": {"electrons_per_atom": 0.5, "centre_eV": -8.13, "lower_mark_eV": -10.9, "upper_mark_eV": -5.7}}, "shares_within_0.3_eV_of_the_valence_band_top_percent": {"Co 3d": 92, "O 2p": 4, "C 2p": 2, "N 2p": 1, "the rest": 1}, "shares_within_0.3_eV_of_the_conduction_band_bottom_percent": {"Co 3d": 79, "C 2p": 14, "O 2p": 3, "N 2p": 2, "the rest": 2}, "shares_of_the_highest_filled_state_percent": {"Co 3d": 92, "O 2p": 5, "C 2p": 1, "N 2p": 1, "the rest": 1}, "shares_of_the_lowest_empty_state_percent": {"Co 3d": 61, "C 2p": 28, "O 2p": 4, "N 2p": 3, "the rest": 3}, "other_spins_edge_below_the_valence_band_top_eV": 0.4, "other_spins_edge_above_the_conduction_band_bottom_eV": 0.4, "top_and_bottom_have_opposite_spins": false}, "structure": {"cell": {"a": 7.071, "b": 9.737, "c": 10.273, "beta": 100.68}, "sites": [["Co", "2a", 0, 0, 0], ["C", "4e", 0.2024, 0.0688, 0.273], ["C", "4e", 0.2615, 0.0258, 0.7955], ["C", "4e", 0.3103, 0.0142, 0.5138], ["C", "4e", 0.3577, 0.0369, 0.3904], ["C", "4e", 0.3622, 0.6402, 0.4217], ["C", "4e", 0.4503, 0.5221, 0.1219], ["O", "4e", 0.0103, 0.2158, 0.9964], ["O", "4e", 0.1054, 0.1764, 0.2776], ["O", "4e", 0.1819, 0.5174, 0.6808], ["N", "4e", 0.238, 0.532, 0.4076], ["N", "4e", 0.3929, 0.5451, 0.2444], ["N", "4e", 0.4598, 0.6525, 0.325], ["H", "4e", 0.0696, 0.2412, 0.4267], ["H", "4e", 0.0775, 0.2395, 0.0845], ["H", "4e", 0.1611, 0.0188, 0.5252], ["H", "4e", 0.1921, 0.1186, 0.7536], ["H", "4e", 0.3776, 0.7103, 0.5043]], "relaxed_in": "r²SCAN+rVV10", "starting_structure": "a measured one from the Crystallography Open Database"}, "ground_state": {"method": "r²SCAN+rVV10", "program": "our DFT code", "energy_above_hull_meV_per_atom": 216, "magnetic_order": "ferromagnetic", "kind_of_order_is_decided_in_this_method": false}, "notes_on_the_results": {"notes": ["What a shell has below the lowest energy that is counted, as in the 2s bands of N, O and F, is left out, so its count can be short. That limit may run through a band here, so the marks and centres of C 2p, N 2p and H 1s may depend on it.", "The remaining notes are on the crystal's structure and ground state.", "The magnetic order is undecided, since the lowest states are too close to rank with confidence. The spins lie 7.1 Å or more apart and hardly couple, so they would be paramagnetic at all but the lowest temperatures."]}, "run_times": {"this_property": ["Our DFT code, r²SCAN+rVV10 single point with density of states (70 atoms, 36 k-points, 288-point k-mesh for the density of states, spin-polarised): 17 min on 16 vCPUs (AMD EPYC)."]}}